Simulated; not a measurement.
{"formula": "K2CuNbS4", "space_group": "Fddd", "property": "relaxed structure and ground state", "method": {"name": "vdW-DF2", "program": "VASP 6.6.1", "in_general": "The crystal is relaxed with density functional theory in VASP, a plane-wave PAW code, using vdW-DF2, a nonlocal van der Waals functional, with spin. DFT starts from a learned potential's guess (PET-MAD or PET-OMat) where that lies near the starting structure, and from the starting structure too where the guess goes far. A few collinear magnetic orders are tried wherever a moment survives, and the relaxation keeps the starting symmetry unless such an order lowers it. All this is at 0 K, for perfectly ordered crystals, without zero-point energy, spin–orbit coupling or a Hubbard U. VASP gives the energies, forces and stresses, and our own optimiser moves the atoms and the cell, with the stress corrected for the finite cutoff."}, "structure": {"origin_choice": 2, "cell": {"a": 5.707, "b": 13.399, "c": 23.387}, "sites": [["K", "16g", 0.125, 0.125, 0.4464], ["Cu", "8a", 0.125, 0.125, 0.125], ["Nb", "8b", 0.125, 0.125, 0.625], ["S", "32h", 0.1107, 0.2732, 0.9316]], "relaxed_in": "vdW-DF2", "starting_structure": "a measured one from the Crystallography Open Database", "before_relaxation": {"space_group": "Fddd", "origin_choice": 2, "cell": {"a": 5.585, "b": 13.132, "c": 23.126}, "sites": [["K", "16g", 0.125, 0.125, 0.4465], ["Cu", "8a", 0.125, 0.125, 0.125], ["Nb", "8b", 0.125, 0.125, 0.625], ["S", "32h", 0.1139, 0.274, 0.931]]}}, "values": {"volume_Å3_per_atom": 27.95, "density_g_per_cm3": 2.7, "formation_energy_eV_per_atom": -1.24, "band_gap_eV": 1.95, "least_direct_gap_eV": 2.03, "magnetic_order": "none"}, "measured": ["Measured at an unlisted temperature: a = 5.585 Å, b = 13.132 Å and c = 23.126 Å (Zeitschrift für Kristallographie 211, 931, 1996; COD 8103944). The relaxed volume is 5.4% larger. In the measured cell, the relaxed fractional coordinates put every atom within 0.03 Å of its measured place."], "notes_on_the_results": {"notes": ["Relaxed K₂CuNbS₄: space group Fddd, 16 atoms in the primitive cell, 27.95 Å³ per atom, 2.70 g/cm³", "Neighbours: K has 8 S at 3.43 to 3.59 Å. Cu has 4 S at 2.43 Å and 2 Nb at 2.85 Å [CuS₄ tetrahedron, angles 103 to 114°]. Nb has 4 S at 2.33 Å and 2 Cu at 2.85 Å [NbS₄ tetrahedron]. S has 1 Nb at 2.33 Å, 1 Cu at 2.43 Å (Nb–S–Cu 74°) and 4 K at 3.43 to 3.59 Å.", "Formation energy: −1.240 eV per atom, from bcc K (space group Im-3m), fcc Cu (space group Fm-3m), bcc Nb (space group Im-3m) and orthorhombic S₈ (space group Fddd).", "Magnetism: no moments survive from a start with parallel spins.", "Band gap (vdW-DF2): 1.95 eV, indirect, from a point near k = (0.48, 0, 0) to the zone-boundary point k = (0, 0, 1). The least direct gap is 2.03 eV, at a point near k = (0.47, 0, 0). Here k is in the reciprocal axes of the conventional cell."]}, "run_times": {"this_calculation": ["VASP, vdW-DF2 single point, 2 runs (16 atoms): 62 s (48 k-points) and 2.1 min (15 k-points, spin-polarised, light settings) on 32 vCPUs (AMD EPYC).", "The learned potential PET-OMat, finite-difference Hessian to precondition DFT's relaxation (16 atoms): 9 s on 4 vCPUs (AMD EPYC).", "VASP, vdW-DF2 relaxation (16 atoms, 15 k-points, 7 steps): 6.5 min on 32 vCPUs (Intel Xeon).", "VASP, vdW-DF2 single point with band energies (16 atoms, 20 k-points, bands at 88 k-points): 4.3 min on 32 vCPUs (Intel Xeon).", "Together these used 7.5 vCPU-hours."]}}